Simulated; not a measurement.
{"material": "amorphous SiO₂/largely crystalline HfO₂ with an oxide layer of Bi, at 10.9×10¹⁴ cations/cm²", "family": "thinner and thicker dipole layers between amorphous silica and largely crystalline hafnia", "design": {"dopant": "Bi", "codopant": null, "share": 50, "cations": 12}, "added_cations_1e14_per_cm2": {"Bi": 10.88}, "method": "Learned potentials made this structure. NEP89 quenched the two films, and PET-MAD relaxed them, and then, with every mass set to 25 u, melted the middle of the stack at 5000 K, held it at 3200 K for 4.5 ps, cooled it to 1400 K in 9 ps and then to 100 K, and relaxed it. r²SCAN at 500 eV (PAW, Γ point, dipole correction) then relaxed it for up to 12 steps, towards 0.12 eV/Å. Atoms tagged 0 stayed where the potentials put them, and those tagged 2 moved as one body. The undoped stacks' and crystalline oxides' values were calculated beforehand in the DFT code, with the same PAW files. A threshold shift is the vacuum step of a blank, which is the same stack with a layer of HfO₂, less this stack's. The blank's layer has as many cations as this one. What HSE06 adds to the blank is taken from a blank with eight. No cell was tested for whether bonds still join the silica to the hafnia.", "check_against_measurements": "At this dose the method failed its check. With La, Al and Y, mean shifts from the blank were 0.37 V off, where predicting no shift gives 0.29, though the three came out in the measured order. From the stack with no layer, which wasn't the check's zero, they were 0.20 V off. The measured values were interpolated or scaled from other doses, and the other elements and quantities are unchecked at this one. No measured shift was compared for Bi.", "limits": "There is no silicon channel, gate metal or fixed charge, and the layer was put at the interface by hand. The potentials have no explicit long-range electrostatics. PET-MAD's energies favour large dipoles more than r²SCAN's do, so it probably exaggerates differences between layers. The slab's free faces can set its gap. The melt's height is fixed by an assumed volume for each oxide, which the added thickness mostly repeats.", "note": "This is one small glass. Its step scatters from glass to glass by 0.6 to 1.2 V, depending on the layer, so only the mean of many is a prediction. A state's shares are as the DFT code divides it among the atoms, and another division would give other shares.", "zero_of_the_shifts": "The blank only adds HfO₂ to HfO₂, which should shift nothing, yet its vacuum step lies 0.41 ± 0.05 V from that of the stack with no layer, for an unknown cause. So the zero of these shifts is unsure by about that much, and those from the blank were mostly more negative than the measured ones.", "threshold_shift_of_all_cells_V": {"mean": -0.987, "standard_error": 0.062, "cells": 127, "mean_from_the_stack_with_no_layer": -0.577}, "r2SCAN": {"vacuum_step_hafnia_less_silica_eV": -1.365, "slab_gap_eV": 3.345, "highest_filled_state_shares": {"O": 0.8, "Si": 0.01, "Hf": 0.01, "Bi": 0.19}, "lowest_empty_state_shares": {"O": 0.43, "Si": 0.01, "Hf": 0.03, "Bi": 0.53}, "threshold_shift_V": -0.525, "largest_force_left_eV_per_angstrom": 0.227, "dopants": {"Bi": {"effective_coordination_number": 3.79, "oxygen_bond_angstrom": 2.2, "share_of_its_oxygens_on_Si": 0.28, "share_of_its_oxygens_on_Hf": 0.58}}, "Si_O_Si_bridges": 43, "oxygens_on_one_Si": 10, "O_O_bonds": 0}, "structure_from_the_learned_potentials": {"cell_angstrom": [10.5, 10.5, 31.0], "elements": "O Si O O O O O O Si Si O O O Si O O O Si O O Si O O O Si Si O Si Si Si Si O O O O O O Si Si O Si O Si O O O O O Si Si O O O Si O O O Si O O Si O Si O O Si Si O O O O O Hf O O O Hf O O O O O O O O O Hf O Hf O O O O O O O Hf O O O O O Hf O Hf O O O Hf O Hf Hf Hf O O O Hf O Hf Hf O O O Hf Hf O Hf O Hf O O Hf O O O Hf O Hf Hf Hf O Hf O O O O O Bi Bi Bi Bi Bi Bi Bi Bi O O O Bi Bi Bi O O O O O O O O Bi O O O O", "tags": "110000110001111101010001101100011000100010010101110001001001010101101000212111222211222212122122111221111212222212121111211221222122111112122111111111111111111111111111111111", "positions_angstrom": [[9.866, 6.628, 11.618], [0.905, 0.921, 9.22], [7.84, 9.416, 5.611], [8.157, 5.403, 7.4], [1.144, 0.239, 5.858], [3.814, 4.537, 5.598], [6.086, 8.726, 10.163], [6.64, 0.92, 9.714], [5.002, 1.686, 6.133], [2.759, 5.348, 6.561], [5.724, 2.92, 5.387], [2.866, 0.178, 11.892], [4.254, 10.463, 9.568], [3.108, 9.826, 10.528], [5.147, 6.095, 9.995], [5.561, 7.347, 12.227], [7.448, 3.324, 8.909], [9.103, 5.213, 11.543], [1.737, 1.59, 7.98], [9.77, 6.619, 14.788], [8.158, 5.497, 5.773], [0.932, 2.723, 5.66], [3.029, 6.828, 5.979], [9.266, 4.742, 9.948], [9.571, 8.202, 11.645], [9.995, 9.21, 8.663], [9.646, 8.661, 10.105], [1.891, 1.541, 11.886], [6.322, 9.556, 6.177], [4.019, 7.942, 6.595], [8.679, 4.283, 8.451], [3.552, 8.267, 10.752], [7.511, 5.218, 11.837], [1.177, 5.092, 6.46], [6.14, 9.698, 7.795], [0.122, 8.522, 5.615], [0.979, 1.397, 13.204], [4.744, 5.787, 8.457], [5.435, 4.437, 5.842], [9.903, 0.354, 8.713], [5.046, 7.579, 10.71], [5.652, 0.36, 5.517], [0.051, 3.935, 6.238], [4.772, 4.426, 12.424], [9.838, 3.474, 7.632], [5.057, 3.105, 10.028], [8.956, 8.503, 7.651], [1.722, 10.125, 9.796], [9.766, 4.985, 14.537], [6.145, 2.368, 9.065], [4.578, 7.365, 8.032], [5.369, 8.294, 5.763], [9.338, 4.465, 5.284], [6.69, 8.242, 13.042], [8.583, 6.984, 5.373], [2.973, 9.179, 6.504], [0.911, 1.82, 10.571], [1.333, 9.26, 6.462], [5.412, 1.902, 7.679], [2.977, 2.744, 11.81], [9.041, 8.372, 6.029], [6.158, 9.73, 13.393], [1.845, 1.586, 6.36], [8.06, 8.455, 12.191], [5.596, 4.886, 7.404], [4.581, 3.038, 11.618], [5.802, 10.072, 9.302], [3.397, 1.702, 5.95], [0.165, 9.031, 12.467], [3.217, 5.222, 8.144], [0.969, 8.95, 8.018], [6.674, 5.241, 5.143], [6.558, 7.74, 25.43], [0.446, 4.304, 15.396], [0.014, 6.001, 25.804], [9.434, 1.002, 20.186], [5.196, 3.206, 18.088], [9.4, 2.562, 22.197], [2.456, 9.497, 25.851], [5.26, 9.489, 25.8], [2.774, 4.242, 24.027], [0.055, 4.253, 23.84], [3.297, 2.346, 18.473], [6.685, 9.513, 21.831], [2.456, 5.992, 25.845], [8.03, 0.743, 24.04], [6.556, 0.74, 25.427], [7.702, 9.494, 25.857], [0.381, 4.179, 21.702], [0.061, 0.744, 23.844], [6.707, 2.442, 22.063], [0.006, 2.504, 25.794], [2.78, 0.742, 24.036], [2.957, 9.938, 18.323], [5.311, 7.734, 23.842], [8.033, 7.747, 24.046], [2.956, 9.564, 20.408], [4.153, 2.51, 22.228], [4.341, 8.082, 20.039], [5.304, 4.239, 23.834], [2.45, 2.496, 25.846], [1.515, 6.049, 21.695], [5.606, 0.732, 21.739], [9.436, 9.482, 22.079], [2.924, 2.36, 20.553], [0.063, 7.758, 23.851], [9.446, 6.02, 22.083], [8.027, 4.248, 24.034], [3.894, 5.991, 24.317], [7.697, 2.494, 25.845], [9.145, 5.997, 24.33], [1.306, 4.246, 25.424], [0.505, 7.347, 18.149], [5.309, 0.736, 23.839], [5.409, 1.756, 16.688], [5.259, 5.985, 25.796], [5.464, 7.836, 21.647], [1.638, 0.796, 20.079], [0.391, 7.759, 21.692], [8.523, 5.973, 20.194], [5.255, 2.492, 25.793], [7.287, 3.287, 18.459], [9.799, 7.624, 19.989], [1.312, 7.747, 25.434], [1.307, 0.746, 25.428], [8.839, 10.409, 14.32], [3.896, 9.493, 24.322], [7.702, 5.99, 25.855], [9.14, 2.497, 24.32], [4.533, 5.965, 22.048], [0.012, 9.505, 25.815], [3.891, 2.493, 24.316], [1.467, 9.478, 21.851], [4.521, 4.761, 17.197], [4.155, 9.46, 22.215], [8.078, 2.599, 20.53], [9.596, 4.117, 20.099], [6.552, 4.241, 25.422], [0.27, 0.761, 21.683], [9.149, 9.497, 24.334], [2.781, 7.745, 24.039], [5.515, 4.122, 21.788], [1.43, 2.415, 22.053], [4.605, 3.77, 20.031], [9.846, 8.556, 17.037], [4.202, 0.7, 20.36], [3.088, 0.057, 15.778], [9.195, 3.673, 17.321], [6.417, 5.07, 13.591], [2.915, 5.872, 19.949], [7.31, 0.89, 12.667], [4.256, 1.692, 14.926], [3.774, 8.8, 16.841], [2.475, 4.976, 16.125], [0.401, 10.101, 14.219], [7.032, 7.249, 20.515], [9.714, 4.505, 12.94], [1.478, 5.516, 17.983], [8.146, 9.633, 20.239], [8.378, 7.236, 16.272], [1.924, 1.19, 17.466], [8.376, 4.547, 15.374], [2.692, 2.795, 15.93], [5.425, 1.845, 12.292], [1.836, 4.031, 20.24], [6.917, 1.825, 14.499], [9.246, 1.666, 16.655], [6.865, 7.226, 14.289], [1.704, 7.886, 19.76], [7.652, 0.567, 16.024], [9.107, 6.113, 18.083], [6.864, 0.966, 20.068], [7.187, 4.582, 20.865], [2.027, 7.784, 16.764]]}, "structure_after_r2SCAN": {"cell_angstrom": [10.5, 10.5, 31.0], "elements": "O Si O O O O O O Si Si O O O Si O O O Si O O Si O O O Si Si O Si Si Si Si O O O O O O Si Si O Si O Si O O O O O Si Si O O O Si O O O Si O O Si O Si O O Si Si O O O O O Hf O O O Hf O O O O O O O O O Hf O Hf O O O O O O O Hf O O O O O Hf O Hf O O O Hf O Hf Hf Hf O O O Hf O Hf Hf O O O Hf Hf O Hf O Hf O O Hf O O O Hf O Hf Hf Hf O Hf O O O O O Bi Bi Bi Bi Bi Bi Bi Bi O O O Bi Bi Bi O O O O O O O O Bi O O O O", "tags": "110000110001111101010001101100011000100010010101110001001001010101101000212111222211222212122122111221111212222212121111211221222122111112122111111111111111111111111111111111", "positions_angstrom": [[10.093, 6.625, 11.438], [0.929, 0.91, 9.223], [7.84, 9.416, 5.611], [8.157, 5.403, 7.4], [1.144, 0.239, 5.858], [3.814, 4.537, 5.598], [6.133, 8.702, 10.18], [6.72, 0.872, 9.668], [5.002, 1.686, 6.133], [2.759, 5.348, 6.561], [5.724, 2.92, 5.387], [2.884, 0.129, 11.899], [4.294, 10.439, 9.588], [3.134, 9.794, 10.53], [5.162, 6.081, 9.997], [5.614, 7.301, 12.25], [7.448, 3.324, 8.909], [9.349, 5.2, 11.423], [1.737, 1.59, 7.98], [10.151, 6.637, 14.351], [8.158, 5.497, 5.773], [0.932, 2.723, 5.66], [3.029, 6.828, 5.979], [9.366, 4.749, 9.85], [9.694, 8.156, 11.603], [9.995, 9.21, 8.663], [9.573, 8.701, 10.096], [1.984, 1.544, 11.883], [6.322, 9.556, 6.177], [4.019, 7.942, 6.595], [8.679, 4.283, 8.451], [3.6, 8.244, 10.778], [7.824, 5.141, 11.93], [1.177, 5.092, 6.46], [6.14, 9.698, 7.795], [0.122, 8.522, 5.615], [1.016, 1.42, 13.153], [4.744, 5.787, 8.457], [5.435, 4.437, 5.842], [9.903, 0.354, 8.713], [5.096, 7.558, 10.746], [5.652, 0.36, 5.517], [0.051, 3.935, 6.238], [5.164, 4.009, 12.726], [9.838, 3.474, 7.632], [5.174, 3.005, 10.123], [8.956, 8.503, 7.651], [1.756, 10.109, 9.782], [10.36, 5.021, 14.15], [6.193, 2.315, 9.059], [4.578, 7.365, 8.032], [5.369, 8.294, 5.763], [9.338, 4.465, 5.284], [6.837, 7.96, 13.11], [8.583, 6.984, 5.373], [2.973, 9.179, 6.504], [1.028, 1.839, 10.554], [1.333, 9.26, 6.462], [5.412, 1.902, 7.679], [3.174, 2.653, 11.883], [9.041, 8.372, 6.029], [6.415, 9.459, 13.627], [1.845, 1.586, 6.36], [8.184, 8.236, 12.228], [5.596, 4.886, 7.404], [4.805, 2.795, 11.71], [5.839, 10.042, 9.313], [3.397, 1.702, 5.95], [0.301, 9.041, 12.332], [3.217, 5.222, 8.144], [0.969, 8.95, 8.018], [6.674, 5.241, 5.143], [7.586, 7.639, 24.898], [1.192, 4.547, 14.908], [1.042, 5.9, 25.271], [10.416, 0.876, 19.646], [6.126, 2.9, 17.607], [10.397, 2.446, 21.658], [3.484, 9.397, 25.318], [6.289, 9.388, 25.267], [3.802, 4.141, 23.494], [1.083, 4.152, 23.308], [4.087, 2.308, 17.971], [7.681, 9.416, 21.306], [3.484, 5.891, 25.312], [9.058, 0.642, 23.507], [7.584, 0.64, 24.894], [8.73, 9.393, 25.324], [1.357, 4.087, 21.181], [1.089, 0.644, 23.311], [7.703, 2.354, 21.532], [1.034, 2.404, 25.262], [3.808, 0.642, 23.503], [3.839, 9.846, 17.776], [6.339, 7.634, 23.309], [9.061, 7.646, 23.513], [3.949, 9.471, 19.838], [5.16, 2.422, 21.691], [5.31, 7.979, 19.519], [6.332, 4.138, 23.301], [3.478, 2.396, 25.313], [2.506, 5.982, 21.176], [6.582, 0.632, 21.201], [10.434, 9.384, 21.548], [3.885, 2.286, 20.044], [1.091, 7.658, 23.318], [10.429, 5.894, 21.562], [9.055, 4.148, 23.501], [4.922, 5.891, 23.784], [8.725, 2.393, 25.313], [10.173, 5.896, 23.797], [2.335, 4.145, 24.891], [1.376, 7.286, 17.613], [6.338, 0.635, 23.306], [6.058, 1.223, 16.519], [6.287, 5.884, 25.263], [6.439, 7.743, 21.126], [2.598, 0.708, 19.574], [1.377, 7.674, 21.169], [9.485, 5.852, 19.69], [6.283, 2.392, 25.26], [8.269, 2.947, 17.826], [10.747, 7.518, 19.486], [2.34, 7.646, 24.901], [2.335, 0.645, 24.896], [9.1, 10.028, 14.264], [4.924, 9.392, 23.79], [8.73, 5.889, 25.322], [10.168, 2.397, 23.788], [5.544, 5.864, 21.526], [1.04, 9.404, 25.282], [4.919, 2.392, 23.783], [2.472, 9.373, 21.302], [5.646, 4.147, 16.233], [5.158, 9.386, 21.673], [9.056, 2.473, 20.008], [10.57, 4.01, 19.575], [7.58, 4.141, 24.889], [1.254, 0.659, 21.163], [10.177, 9.397, 23.802], [3.809, 7.644, 23.506], [6.491, 4.022, 21.235], [2.416, 2.319, 21.54], [5.566, 3.656, 19.476], [10.56, 8.526, 16.683], [5.176, 0.627, 19.802], [3.61, 0.074, 15.247], [10.185, 3.504, 16.814], [6.953, 4.67, 13.79], [3.842, 5.821, 19.396], [7.584, 0.485, 12.632], [4.932, 1.754, 14.7], [4.471, 8.847, 16.092], [3.219, 4.834, 15.559], [0.727, 10.046, 14.112], [8.002, 7.127, 20.019], [10.224, 4.445, 12.62], [2.395, 5.484, 17.472], [9.125, 9.508, 19.707], [9.023, 7.255, 16.015], [2.625, 1.091, 17.126], [9.146, 4.39, 15.103], [3.111, 2.748, 15.569], [5.582, 1.459, 12.242], [2.806, 3.971, 19.748], [7.494, 1.723, 14.326], [10.202, 1.541, 15.989], [7.026, 6.877, 14.301], [2.646, 7.792, 19.196], [8.346, 0.58, 15.983], [9.965, 6.002, 17.571], [7.838, 0.852, 19.546], [8.118, 4.433, 20.188], [2.697, 7.824, 16.159]]}, "run_times": ["melt and quench of 2 cells with the learned potential PET-MAD, 64 runs (174 atoms): 2,103 to 5,799 s each on 4 vCPUs (AMD EPYC, Intel Xeon).", "r²SCAN relaxation, 127 runs (174 atoms): 125 to 728 s each on 16 vCPUs (AMD EPYC, Intel Xeon).", "HSE06 single point, 4 runs (174 atoms): 515 to 901 s each on 16 vCPUs (AMD EPYC)."]}